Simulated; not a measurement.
{"material": "amorphous Ge₃₂Sb₁₆Se₃₁Te₂₁", "nominal_atomic_percent": {"Ge": 32.0, "Sb": 16.0, "Se": 31.0, "Te": 21.0}, "how_its_cells_were_made": "A learned potential (a NEP) cooled 6 melts of about 100 atoms (starting temperature 1200 K) at 0.7 K/ps, under 0.3 GPa, and another, PET-MAD, annealed them. VASP, in r²SCAN+rVV10 without spin, then relaxed each glass's atoms and volume at 0 K. The melts were cooled under a load, which was chosen to bring six trial glasses near their measured densities. So fast a quench leaves more disorder than a real glass has, and the composition may really crystallise or unmix.", "cell": "Number 3 of 6. One cell's values scatter about the glass's.", "atoms_in_the_cell": {"Ge": 32, "Sb": 16, "Se": 31, "Te": 21}, "structure": {"method": "A learned potential's quench, last relaxed in r²SCAN+rVV10 by our DFT code.", "cubic_cell_side_angstrom": 14.37, "positions_angstrom": {"Ge": [[11.58, 4.57, 6.08], [0.68, 3.81, 7.05], [0.9, 0.32, 7.76], [14.04, 5.17, 0.41], [14.02, 12.6, 1.83], [7.93, 0.01, 6.16], [11.54, 13.64, 13.8], [10.78, 13.84, 8.28], [1.14, 8.96, 8.63], [9.43, 8.49, 10.94], [4.1, 9.45, 11.91], [3.65, 2.75, 3.75], [5.42, 3.35, 13.99], [3.14, 1.09, 7.13], [3.13, 3.48, 7.47], [6.29, 0.97, 0.34], [2.35, 11.1, 8.71], [12.25, 13.13, 5.05], [2.68, 4.94, 4.35], [9.26, 11.82, 12.02], [5.54, 1.65, 10.58], [9.74, 7.28, 3.97], [3.01, 12.76, 14.35], [9.94, 5.92, 8.43], [11.71, 10.22, 3.04], [8.41, 10.96, 7.71], [2.15, 4.69, 0.65], [12.44, 2.71, 12.37], [5.29, 10.2, 3.34], [8.77, 4.94, 13.7], [11.17, 10.25, 0.57], [8.94, 1.9, 11.35]], "Sb": [[14.17, 1.95, 2.16], [2.87, 8.68, 5.45], [0.75, 7.41, 11.85], [12.84, 11.31, 10.32], [12.46, 2.24, 9.57], [1.76, 8.4, 2.74], [1.98, 2.98, 11.43], [6.2, 3.53, 4.48], [10.29, 7.61, 0.09], [2.82, 12.84, 10.72], [4.57, 5.32, 6.2], [3.59, 10.12, 1.25], [6.34, 13.54, 3.99], [4.91, 7.96, 9.75], [3.57, 6.28, 2.23], [8.18, 8.47, 5.86]], "Se": [[2.94, 0.66, 4.77], [3.86, 3.79, 9.72], [13.01, 5.02, 12.63], [4.83, 8.51, 14.02], [13.83, 1.76, 6.49], [3.21, 2.53, 1.34], [2.9, 5.15, 12.8], [11.11, 13.48, 11.3], [13.94, 10.94, 3.55], [3.8, 1.24, 12.32], [0.27, 0.55, 10.06], [0.42, 5.15, 5.08], [8.27, 13.54, 8.48], [11.2, 9.95, 11.81], [10.37, 11.68, 4.39], [2.48, 7.05, 9.22], [13.49, 8.56, 9.87], [11.45, 6.95, 6.99], [10.38, 6.27, 10.72], [7.4, 11.27, 3.34], [1.76, 9.84, 12.14], [5.16, 13.32, 1.07], [8.67, 8.19, 2.0], [4.95, 11.69, 11.72], [10.2, 3.61, 8.06], [0.41, 8.81, 6.37], [1.76, 13.64, 1.99], [7.72, 9.67, 9.68], [9.58, 12.06, 0.22], [8.27, 8.44, 13.04], [12.04, 7.93, 3.69]], "Te": [[14.29, 1.32, 13.68], [7.17, 4.01, 11.67], [13.96, 4.62, 9.3], [4.79, 10.14, 8.0], [0.64, 12.23, 6.96], [13.4, 11.49, 13.86], [7.53, 6.31, 7.53], [5.98, 7.75, 4.18], [9.59, 4.71, 4.18], [12.11, 0.03, 2.56], [7.05, 4.73, 1.3], [7.35, 14.36, 12.41], [10.18, 2.41, 13.74], [3.46, 11.41, 4.81], [14.06, 7.79, 0.15], [7.96, 0.94, 2.51], [10.42, 0.79, 5.78], [6.65, 2.17, 6.91], [12.37, 4.18, 2.11], [11.19, 11.04, 7.89], [4.62, 13.95, 8.69]]}}, "density": {"method": "The volume that VASP's r²SCAN+rVV10 gave after the learned potential's quench.", "known_error": "It was about 4% under the measured density in 32 chalcogenide glasses and films.", "g_per_cm3": 5.26}, "thermal_conductivity": {"method": "Calculated by the harmonic theory of Allen and Feldman, in r²SCAN+rVV10 without spin, by our plane-wave PAW DFT code. That relaxed the cell's atoms again at its volume, to 0.003 eV/Å, and found its force constants by perturbation theory, at 300 eV and Γ. They were interpolated to 4×4×4 wavevectors. The long-ranged forces of the Born charges are left out in this cell, where the filled and empty levels at that k-point, which may be a defect's, lie within 0.5 eV, and the levels there are smeared by 0.05 eV. A mode's diffusivity sums its couplings to the others by the heat flux, and we gave that sum's delta function a Gaussian's standard deviation of 0.34 meV, which is four spacings of the lower half of the modes. The modes have Bose–Einstein statistics, and the structure is frozen at every temperature. Anharmonicity, the long free paths of sound waves, any electrons' heat and a film's interfaces are left out.", "known_error": "It usually reads low, and it failed its check on changes. For about 35 chalcogenide glasses and films at room temperature, it gave a median of about 0.75 of the measured value, and 0.6 to 1.15 for eight in ten. Most bulk selenides read about 0.7, as did Ge₂Sb₂Te₅, the best-measured film, while one laboratory's films and two Te-rich glasses mostly read high. It followed the changes among bulk Ge–Ga–Se glasses, but among like tellurides it did worse than assuming none. Other temperatures are unchecked, and many such glasses soften or crystallise below 600 K.", "at_300_k_w_per_m_k": 0.164, "along_x_y_and_z_at_300_k_w_per_m_k": [0.148, 0.151, 0.193], "by_temperature_w_per_m_k": {"100 K": 0.153, "150 K": 0.159, "200 K": 0.162, "250 K": 0.163, "300 K": 0.164, "400 K": 0.165, "500 K": 0.165, "600 K": 0.165}}, "run_times": ["r²SCAN+rVV10 relaxation, perturbation theory and Allen–Feldman sums in our DFT code (100 atoms): 971 s on 16 vCPUs (AMD EPYC)."]}